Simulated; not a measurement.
{"formula": "SrV3(BO3)4", "space_group": "P1", "property": "orbital make-up of the electronic states", "method": {"name": "r²SCAN+U (U = 1 eV on V), with Löwdin's projections of the states", "program": "our DFT code", "known_error": "In our tests on eleven compounds of Cr to Ni, VASP's U, which acts on other orbitals than our DFT code's, gave the d states 1 to 9 points more of the valence edge, in one made the lowest empty state another band's, and moved the d states' centre up by up to 0.4 eV and the anion's p down by up to 0.6 in the five where those were compared, while another choice of orbitals often changes a share by 10 to 60% of itself."}, "notes": ["Our DFT code projects the states on free atoms' orbitals, made orthogonal by Löwdin's method, and our own script averages over energy, so counts and shares are approximate.", "A shell's centre is the mean energy of the middle 80% of its filled states, over all its element's atoms, and its marks are the means around their 10% and 90% points. Its count includes its share of the bonds, so a formally empty shell has one too.", "What a shell has below the lowest energy that is counted, as in the 2s bands of N, O and F, is left out, so its count can be short.", "Energies are from the valence-band top, and states are counted down to −12 eV. A shell may have gaps between its marks, so its centre is a mean and needn't be a level. Weight in a distant band can pull a mark far out, and the centre too.", "The U lowers the filled states of the shell that it acts on and raises the empty ones, so these figures depend on its size.", "The shares of the highest filled and the lowest empty state are means over any states that are degenerate with them. Those within 0.3 eV can differ, since a flatter band nearby can outweigh that state.", "The rest of the states lies in shells that aren't named, such as most elements' outer s, or in no orbital, as between the atoms. Most metals' empty p shells aren't projected on, so their neighbours' counts and shares take in part of that weight.", "The empty d shell of Sr is projected on for the shares, and not for the counts.", "The d shell of Sr is wide enough to take in part of the neighbours' states, so its weight in the filled states can be too high.", "The remaining notes are on the crystal's structure and ground state.", "In our tests on oxides, the gap in r²SCAN with a U missed measured ones by 0.5 eV on average, and was about as often too wide as too narrow.", "r²SCAN+U can choose the wrong magnetic order, or give one to a crystal that really has none.", "With a U, an order of the d orbitals can distort a crystal far more than it really does."], "caution": "The crystal's structure or ground state is in some doubt; see the notes after the results.", "values": {"filled_shells": {"V 3d": {"electrons_per_atom": 3.0, "centre_eV": -2.91, "lower_mark_eV": -7.2, "upper_mark_eV": -0.2}, "B 2p": {"electrons_per_atom": 1.0, "centre_eV": -6.29, "lower_mark_eV": -7.4, "upper_mark_eV": -4.0}, "O 2p": {"electrons_per_atom": 5.0, "centre_eV": -4.66, "lower_mark_eV": -7.7, "upper_mark_eV": -2.4}}, "shares_within_0.3_eV_of_the_valence_band_top_percent": {"V 3d": 75, "O 2p": 21, "B 2p": 2, "the rest": 2}, "shares_within_0.3_eV_of_the_conduction_band_bottom_percent": {"V 3d": 72, "O 2p": 25, "B 2p": 1, "the rest": 2}, "shares_of_the_highest_filled_state_percent": {"V 3d": 73, "O 2p": 23, "B 2p": 1, "the rest": 2}, "shares_of_the_lowest_empty_state_percent": {"V 3d": 72, "O 2p": 24, "B 2p": 1, "the rest": 2}, "other_spins_edge_below_the_valence_band_top_eV": 1.7, "other_spins_edge_above_the_conduction_band_bottom_eV": 1.76, "top_and_bottom_have_opposite_spins": false}, "structure": {"cell": {"a": 6.04, "b": 6.106, "c": 6.133, "alpha": 103.89, "beta": 104.14, "gamma": 103.39}, "sites": [["Sr", "1a", 0, 0, 0], ["V", "1a", 0.4442, 0.9957, 0.5535], ["V", "1a", 0.5565, 0.4377, 0.9946], ["V", "1a", 0.9946, 0.544, 0.443], ["B", "1a", 0.0586, 0.4969, 0.938], ["B", "1a", 0.5, 0.9352, 0.0574], ["B", "1a", 0.5017, 0.4968, 0.503], ["B", "1a", 0.9418, 0.0525, 0.4983], ["O", "1a", 0.0278, 0.6155, 0.7806], ["O", "1a", 0.0888, 0.9073, 0.494], ["O", "1a", 0.2336, 0.3874, 0.9733], ["O", "1a", 0.3524, 0.6342, 0.4968], ["O", "1a", 0.3898, 0.9741, 0.2243], ["O", "1a", 0.5, 0.0802, 0.9104], ["O", "1a", 0.5034, 0.3525, 0.6486], ["O", "1a", 0.6143, 0.7681, 0.0246], ["O", "1a", 0.649, 0.4967, 0.3612], ["O", "1a", 0.7759, 0.0187, 0.6116], ["O", "1a", 0.9058, 0.4814, 0.0757], ["O", "1a", 0.9709, 0.2189, 0.3859]], "relaxed_in": "r²SCAN+U (U = 1 eV on V)", "starting_structure": "a calculated one from the Alexandria database"}, "ground_state": {"method": "r²SCAN+U", "program": "our DFT code", "energy_above_hull_meV_per_atom": 43, "magnetic_order": "ferromagnetic"}, "notes_on_the_results": {"notes": ["The remaining notes are on the crystal's structure and ground state.", "The crystal's relaxation began in space group R32 with 20 atoms in the primitive cell, and didn't keep that symmetry.", "The electrons with a U may settle in several states, and this is the lowest that a search found in this cell."]}, "run_times": {"this_property": ["Our DFT code, r²SCAN+U single point with density of states, 2 runs (20 atoms, 150 k-points, 10×10×10 k-mesh for the density of states, spin-polarised): 4.1 to 5.1 min each on 16 vCPUs (AMD EPYC).", "Of these, the runs added for the analysis of the shells (methods run: r²SCAN+U) used 66 vCPU-minutes.", "Of these, the runs added for the analysis of the band edges (methods run: r²SCAN+U) used 81 vCPU-minutes.", "A calculation may also rest on runs that weren't added for it."]}}